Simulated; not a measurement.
{"formula": "Cs2BrF", "space_group": "P4/nmm", "property": "refractive index and optical absorption", "method": {"name": "r²SCAN+rVV10 by independent particles, moved to HSE06's gap, without excitons, local fields, phonons or spin–orbit coupling", "program": "dft", "known_error": "In our tests on 54 crystals with direct gaps over 1.2 eV, it missed the refractive index measured below the gap by 3% on average, while Abbe numbers were about a quarter too high, and absorption near the edge was often only half the measured."}, "notes": ["The onsets rest on HSE06's gap, which is too narrow in such halides, and leave out excitons, which lower a real edge and so take back part of that error. In our tests on five, that gap lay from 1.5 eV under the measured edge of absorption to 0.3 above it.", "The remaining notes are on the crystal's structure and ground state.", "The gap of a halide in r²SCAN+rVV10 is typically 25 to 35% too narrow, by our tests."], "caution": "Some of these results are doubtful; see the notes after them.", "structure": {"origin_choice": 2, "cell": {"a": 5.341, "c": 10.458}, "sites": [["Cs", "2a", 0.75, 0.25, 0], ["Cs", "2c", 0.25, 0.25, 0.3538], ["Br", "2c", 0.25, 0.25, 0.7052], ["F", "2c", 0.25, 0.25, 0.0967]], "relaxed_in": "r²SCAN+rVV10", "starting_structure": "a calculated one from the Alexandria database"}, "values": {"refractive_index_at_long_wavelengths": 1.6, "electronic_permittivity": 2.55, "refractive_index_at_589_nm": 1.62, "refractive_index_at_589_nm_by_polarisation": {"across c": 1.62, "along c": 1.61}, "birefringence_at_long_wavelengths": 0.005, "birefringence_at_589_nm": 0.006, "abbe_number": 42, "onset_of_direct_absorption_at_1_per_μm_eV": 5.48, "onset_above_band_gap_eV": 0.03, "onset_of_direct_absorption_at_10_per_μm_eV": 6.12, "direct_absorption_at_589_nm_per_μm": 0, "efficiency_of_an_ideal_solar_cell_0.5_μm_thick_by_direct_absorption_percent": 0.0}, "ground_state": {"method": "r²SCAN+rVV10", "program": "dft", "energy_above_hull_meV_per_atom": 46, "magnetic_order": "none"}, "notes_on_the_results": {"notes": ["Every transition is moved up by 0.69 eV, which makes the least direct gap 5.45 eV, as in HSE06. That is also its band gap.", "The transition across r²SCAN+rVV10's least direct gap, at Γ, is allowed: its Kane energy 2|p|²/m is 4.78 eV, as a mean over polarisations (5.5 across c and 3.3 along c). That is summed over the 5 transitions within about 0.03 eV of the lowest.", "Up to 12 eV, the mean ε₂, smoothed by 0.1 eV, has peaks of 2.0 at 6.9 eV, 2.9 at 7.9 eV and 2.3 at 8.9 eV.", "Spin–orbit coupling, which is left out, narrows the least direct gap by 0.18 eV, and may move the onsets by as much."]}, "run_times": {"this_property": ["HSE06 single point with band energies (8 atoms, 18 k-points, bands at 4 k-points): 10 s on 16 vCPUs (Intel Xeon).", "r²SCAN+rVV10 single point with independent-particle optics (8 atoms, 64 k-points, 83 bands, k·p interpolation between the k-points): 44 s on 4 vCPUs (Intel Xeon).", "r²SCAN+rVV10 single point with independent-particle optics (8 atoms, 64 k-points, 1 k-point for the optics, 28 empty bands): 29 s on 4 vCPUs (Intel Xeon).", "Together these used 7.5 vCPU-minutes."]}}